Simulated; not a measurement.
{"series": "Core levels of the products of the adsorption of the chlorosilanes on bare Ir(111)", "what_changes": "the number of Cl", "about": "These values are gathered from the members' own records, and the series may have further members that aren't given here. A pair of members is compared in the methods that have both. The methods disagree on it if two put it in opposite orders, each by more than any stated margin, and it's otherwise too close to tell if one is within that margin. Signs are counted likewise. A percentage is null where the mean size is within the margin. Agreement between methods doesn't show that they're right.", "quantities": [{"quantity": "Si 2p3/2 binding energy from the Fermi level, in eV", "methods_and_checks": ["Plane-wave PAW DFT in VASP 6.6.1, as the difference of total energies with and without a core hole, corrected on a surface for the hole's periodic images. Each functional takes the same structure, which r²SCAN+rVV10 in our DFT code relaxed, mostly from a learned potential's proposal. Each element's binding energies are tied to one measured line, so the functionals' agreement on their size shows little, and it's their changes between members that test them. The runs have a frozen core, and on our test molecules r²SCAN's 2p shifts of Al, Si, P and S were on average 6 to 7% larger than all-electron PySCF's, by up to 0.6 eV, and some metals' were off by as large a share or more. A small shift whose initial- and final-state parts nearly cancel can be off by a larger one. A member with unlike atoms of an element gives the sort that its note names. Unless the quantity names an element, that atom can be of another element from one member to the next, as the one that binds comes first. Outside metals each face has its own zero, its vacuum level, so a change of binding energy between faces includes that of their potentials, and spectra wouldn't show it as it stands. Members can differ in their site and coverage, and their own records have the known errors."], "members": [{"member": "SiH4", "note": "2p3/2 of Si in SiH, bonded to H, and to 3 Ir of the surface; its sort is unchecked against measurements", "r²SCAN": 99.86, "RPBE": 99.88, "PBEsol": 99.94}, {"member": "SiH3Cl", "note": "2p3/2 of Si in ClSi, bonded to Cl, and to 3 Ir of the surface; its sort is unchecked against measurements", "r²SCAN": 100.37, "RPBE": 100.35, "PBEsol": 100.42}, {"member": "SiH2Cl2", "note": "2p3/2 of Si in Cl2Si, bonded to 2 Cl, and to 3 Ir of the surface; its sort is unchecked against measurements", "r²SCAN": 100.67, "RPBE": 100.64, "PBEsol": 100.69}, {"member": "SiHCl3", "note": "2p3/2 of Si in Cl2Si, bonded to 2 Cl, and to 3 Ir of the surface; its sort is unchecked against measurements", "r²SCAN": 100.78, "RPBE": 100.74, "PBEsol": 100.79}, {"member": "SiCl4", "note": "2p3/2 of Si in Cl3Si, bonded to 3 Cl, and to Ir of the surface; its sort is unchecked against measurements", "r²SCAN": 101.37, "RPBE": 101.31, "PBEsol": 101.31}], "agreement": {"margin": 0.1, "all methods": {"on_each_member's_sign": {"agree": 5, "disagree": 0}, "on_each_pair's_order": {"agree": 9, "disagree": 0, "too_close_to_tell": 1}}, "RPBE against r²SCAN": {"on_each_member's_sign": {"agree": 5, "disagree": 0}, "on_each_pair's_order": {"agree": 9, "disagree": 0, "too_close_to_tell": 1}, "mean_difference": -0.026, "mean_absolute_difference_as_percent_of_the_mean_size": 0.0, "mean_absolute_difference_in_changes_between_members_as_percent_of_their_mean_size": 5.2}, "PBEsol against r²SCAN": {"on_each_member's_sign": {"agree": 5, "disagree": 0}, "on_each_pair's_order": {"agree": 9, "disagree": 0, "too_close_to_tell": 1}, "mean_difference": 0.02, "mean_absolute_difference_as_percent_of_the_mean_size": 0.0, "mean_absolute_difference_in_changes_between_members_as_percent_of_their_mean_size": 9.3}}}, {"quantity": "shift of the named atom's line from the free molecule's, in eV", "methods_and_checks": ["Plane-wave PAW DFT in VASP 6.6.1, as the difference of total energies with and without a core hole, corrected on a surface for the hole's periodic images. Each functional takes the same structure, which r²SCAN+rVV10 in our DFT code relaxed, mostly from a learned potential's proposal. Each element's binding energies are tied to one measured line, so the functionals' agreement on their size shows little, and it's their changes between members that test them. The runs have a frozen core, and on our test molecules r²SCAN's 2p shifts of Al, Si, P and S were on average 6 to 7% larger than all-electron PySCF's, by up to 0.6 eV, and some metals' were off by as large a share or more. A small shift whose initial- and final-state parts nearly cancel can be off by a larger one. A member with unlike atoms of an element gives the sort that its note names. Unless the quantity names an element, that atom can be of another element from one member to the next, as the one that binds comes first. Outside metals each face has its own zero, its vacuum level, so a change of binding energy between faces includes that of their potentials, and spectra wouldn't show it as it stands. Members can differ in their site and coverage, and their own records have the known errors."], "members": [{"member": "SiH4", "note": "2p3/2 of Si in SiH, bonded to H, and to 3 Ir of the surface; counted from free SiH4's Si bonded to 4 H; its sort is unchecked against measurements", "r²SCAN": -1.68, "RPBE": -1.87, "PBEsol": -1.52}, {"member": "SiH3Cl", "note": "2p3/2 of Si in ClSi, bonded to Cl, and to 3 Ir of the surface; counted from free SiH3Cl's Si bonded to 3 H and Cl; its sort is unchecked against measurements", "r²SCAN": -2.12, "RPBE": -2.27, "PBEsol": -1.93}, {"member": "SiH2Cl2", "note": "2p3/2 of Si in Cl2Si, bonded to 2 Cl, and to 3 Ir of the surface; counted from free SiH2Cl2's Si bonded to 2 H and 2 Cl; its sort is unchecked against measurements", "r²SCAN": -2.61, "RPBE": -2.7, "PBEsol": -2.4}, {"member": "SiHCl3", "note": "2p3/2 of Si in Cl2Si, bonded to 2 Cl, and to 3 Ir of the surface; counted from free SiHCl3's Si bonded to H and 3 Cl; its sort is unchecked against measurements", "r²SCAN": -3.2, "RPBE": -3.23, "PBEsol": -2.95}, {"member": "SiCl4", "note": "2p3/2 of Si in Cl3Si, bonded to 3 Cl, and to Ir of the surface; counted from free SiCl4's Si bonded to 4 Cl; its sort is unchecked against measurements", "r²SCAN": -3.27, "RPBE": -3.25, "PBEsol": -3.03}], "agreement": {"margin": 0.1, "all methods": {"on_each_member's_sign": {"agree": 5, "disagree": 0}, "on_each_pair's_order": {"agree": 9, "disagree": 0, "too_close_to_tell": 1}}, "RPBE against r²SCAN": {"on_each_member's_sign": {"agree": 5, "disagree": 0}, "on_each_pair's_order": {"agree": 9, "disagree": 0, "too_close_to_tell": 1}, "mean_difference": -0.088, "mean_absolute_difference_as_percent_of_the_mean_size": 3.7, "mean_absolute_difference_in_changes_between_members_as_percent_of_their_mean_size": 12.7}, "PBEsol against r²SCAN": {"on_each_member's_sign": {"agree": 5, "disagree": 0}, "on_each_pair's_order": {"agree": 9, "disagree": 0, "too_close_to_tell": 1}, "mean_difference": 0.21, "mean_absolute_difference_as_percent_of_the_mean_size": 8.2, "mean_absolute_difference_in_changes_between_members_as_percent_of_their_mean_size": 5.4}}}, {"quantity": "shift from the substrate's own line, of a surface atom that the species has changed, in eV", "methods_and_checks": ["Plane-wave PAW DFT in VASP 6.6.1, as the difference of total energies with and without a core hole, corrected on a surface for the hole's periodic images. Each functional takes the same structure, which r²SCAN+rVV10 in our DFT code relaxed, mostly from a learned potential's proposal. Each element's binding energies are tied to one measured line, so the functionals' agreement on their size shows little, and it's their changes between members that test them. The runs have a frozen core, and on our test molecules r²SCAN's 2p shifts of Al, Si, P and S were on average 6 to 7% larger than all-electron PySCF's, by up to 0.6 eV, and some metals' were off by as large a share or more. A small shift whose initial- and final-state parts nearly cancel can be off by a larger one. A member with unlike atoms of an element gives the sort that its note names. Unless the quantity names an element, that atom can be of another element from one member to the next, as the one that binds comes first. Outside metals each face has its own zero, its vacuum level, so a change of binding energy between faces includes that of their potentials, and spectra wouldn't show it as it stands. Members can differ in their site and coverage, and their own records have the known errors."], "members": [{"member": "SiH4", "note": "4f7/2 of surface Ir bonded to H and 9 Ir, and to Si of the species; its sort is unchecked against measurements", "r²SCAN": -0.02, "RPBE": -0.04, "PBEsol": -0.07}, {"member": "SiH3Cl", "note": "4f7/2 of surface Ir bonded to H and 9 Ir, and to Si of the species; its sort is unchecked against measurements", "r²SCAN": -0.03, "RPBE": -0.06, "PBEsol": -0.09}, {"member": "SiH2Cl2", "note": "4f7/2 of surface Ir bonded to H and 9 Ir, and to Si of the species; its sort is unchecked against measurements", "r²SCAN": -0.19, "RPBE": -0.2, "PBEsol": -0.22}, {"member": "SiHCl3", "note": "4f7/2 of surface Ir bonded to 9 Ir, and to Si of the species; its sort is unchecked against measurements", "r²SCAN": -0.31, "RPBE": -0.32, "PBEsol": -0.33}, {"member": "SiCl4", "note": "4f7/2 of surface Ir bonded to 9 Ir, and to Si of the species; its sort is unchecked against measurements", "r²SCAN": -0.23, "RPBE": -0.24, "PBEsol": -0.26}], "agreement": {"margin": 0.1, "all methods": {"on_each_member's_sign": {"agree": 3, "disagree": 0, "too_close_to_tell": 2}, "on_each_pair's_order": {"agree": 7, "disagree": 0, "too_close_to_tell": 3}}, "RPBE against r²SCAN": {"on_each_member's_sign": {"agree": 3, "disagree": 0, "too_close_to_tell": 2}, "on_each_pair's_order": {"agree": 7, "disagree": 0, "too_close_to_tell": 3}, "mean_difference": -0.016, "mean_absolute_difference_as_percent_of_the_mean_size": 10.3, "mean_absolute_difference_in_changes_between_members_as_percent_of_their_mean_size": 6.4}, "PBEsol against r²SCAN": {"on_each_member's_sign": {"agree": 3, "disagree": 0, "too_close_to_tell": 2}, "on_each_pair's_order": {"agree": 7, "disagree": 0, "too_close_to_tell": 3}, "mean_difference": -0.038, "mean_absolute_difference_as_percent_of_the_mean_size": 24.4, "mean_absolute_difference_in_changes_between_members_as_percent_of_their_mean_size": 12.8}}}, {"quantity": "Cl 2p3/2 binding energy from the Fermi level, in eV", "methods_and_checks": ["Plane-wave PAW DFT in VASP 6.6.1, as the difference of total energies with and without a core hole, corrected on a surface for the hole's periodic images. Each functional takes the same structure, which r²SCAN+rVV10 in our DFT code relaxed, mostly from a learned potential's proposal. Each element's binding energies are tied to one measured line, so the functionals' agreement on their size shows little, and it's their changes between members that test them. The runs have a frozen core, and on our test molecules r²SCAN's 2p shifts of Al, Si, P and S were on average 6 to 7% larger than all-electron PySCF's, by up to 0.6 eV, and some metals' were off by as large a share or more. A small shift whose initial- and final-state parts nearly cancel can be off by a larger one. A member with unlike atoms of an element gives the sort that its note names. Unless the quantity names an element, that atom can be of another element from one member to the next, as the one that binds comes first. Outside metals each face has its own zero, its vacuum level, so a change of binding energy between faces includes that of their potentials, and spectra wouldn't show it as it stands. Members can differ in their site and coverage, and their own records have the known errors."], "members": [{"member": "SiH3Cl", "note": "2p3/2 of Cl in ClSi, bonded to Si; its sort is unchecked against measurements", "r²SCAN": 199.6, "RPBE": 199.6, "PBEsol": 199.57}, {"member": "SiH2Cl2", "note": "2p3/2 of Cl in Cl2Si, bonded to Si, and to Ir of the surface; its sort is unchecked against measurements", "r²SCAN": 198.83, "RPBE": 198.85, "PBEsol": 198.85}, {"member": "SiHCl3", "note": "2p3/2 of Cl, bonded to 3 Ir of the surface; its sort is unchecked against measurements", "r²SCAN": 198.77, "RPBE": 198.86, "PBEsol": 198.91}, {"member": "SiCl4", "note": "2p3/2 of Cl, bonded to 3 Ir of the surface; its sort is unchecked against measurements", "r²SCAN": 198.75, "RPBE": 198.84, "PBEsol": 198.89}], "agreement": {"margin": 0.1, "all methods": {"on_each_member's_sign": {"agree": 4, "disagree": 0}, "on_each_pair's_order": {"agree": 3, "disagree": 0, "too_close_to_tell": 3}}, "RPBE against r²SCAN": {"on_each_member's_sign": {"agree": 4, "disagree": 0}, "on_each_pair's_order": {"agree": 3, "disagree": 0, "too_close_to_tell": 3}, "mean_difference": 0.05, "mean_absolute_difference_as_percent_of_the_mean_size": 0.0, "mean_absolute_difference_in_changes_between_members_as_percent_of_their_mean_size": 13.0}, "PBEsol against r²SCAN": {"on_each_member's_sign": {"agree": 4, "disagree": 0}, "on_each_pair's_order": {"agree": 3, "disagree": 0, "too_close_to_tell": 3}, "mean_difference": 0.0675, "mean_absolute_difference_as_percent_of_the_mean_size": 0.0, "mean_absolute_difference_in_changes_between_members_as_percent_of_their_mean_size": 24.1}}}]}